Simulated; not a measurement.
{"formula": "Sr2Ag3Zn4Sn", "space_group": "P-4m2", "property": "optical response and colour of a metal", "method": {"name": "r²SCAN", "program": "dft", "known_error": "In our tests on 21 metals, its reflectance near 633 nm missed the measured one by 4 percentage points in the median, but by 19 to 28 in copper, TiN and AuAl₂, and in an earlier test by 38 in VN."}, "notes": ["The spectrum is that of independent particles, without local fields or spin–orbit coupling. The free electrons' damping isn't calculated, but taken as 0.1 eV. The transitions between bands are smeared by 0.1 eV, and their lifetimes, which would smooth peaks and dips, are left out.", "A reflectance is a flat surface's at normal incidence, and the colour is that of its mirror reflection in daylight. They and ε are means over polarisations. The film is free-standing and has that mean ε, and the sunlight is AM1.5G. The sphere is far smaller than the wavelength, and a value for a range is a mean over photon energy. The dip is the lowest clear local minimum from 390 to 750 nm, and its place is only rough.", "r²SCAN puts the filled d bands of Ag too high, so any transitions from them begin too low, in a true metal by some tenths of an eV.", "The lowest plasmon is taken as the first energy at which ε₁ rises through zero with an ε₂ under 2, or under 5 if that zero is sharp. The strongest peak of energy loss can lie far higher. Over 8 eV ε₁ often grazes zero, so the plasmon can be many eV wide, and another zero could have counted. Its energy hasn't been tested against measurement."], "values": {"unscreened_plasma_energy_of_free_electrons_eV": 4.39, "least_unscreened_plasma_energy_over_polarisations_eV": 2.38, "polarisation_of_plasmon_and_onset": "across c", "lowest_plasmon_eV": 10.06, "interband_onset_eV": null, "reflectance_percent": {"450 nm": 64, "550 nm": 73, "633 nm": 69, "650 nm": 68}, "permittivity_at_633_nm": {"ε1": -13, "ε2": 20}, "dip_in_reflectance": {"wavelength_nm": 730, "reflectance_percent": 67}, "interband_ε2": {"0.5 eV": 108, "0.75 eV": 57, "1 eV": 32, "1.25 eV": 29, "1.5 eV": 22, "2 eV": 19, "3 eV": 6.4, "5 eV": 4.0}, "plasmonic_quality_−ε1/ε2_at_633_nm": 0.67, "colour_CIELAB": {"L*": 88, "a*": -5, "b*": 7, "C*": 8}, "sunlight_absorbed_by_an_opaque_piece_percent": 29, "daylight_through_a_10_nm_film_percent": 27, "width_of_hyperbolic_range_eV": 0.0, "absorption_of_a_small_sphere_in_water_um2_per_um3": {"400 to 700 nm": 24, "700 to 1350 nm": 4.6}, "mean_interband_ε2_from_800_to_2500_nm": 44}, "structure": {"cell": {"a": 4.46, "c": 11.126}, "sites": [["Sr", "2g", 0, 0.5, 0.2538], ["Ag", "1a", 0, 0, 0], ["Ag", "2g", 0, 0.5, 0.6254], ["Zn", "1c", 0.5, 0.5, 0.5], ["Zn", "1d", 0, 0, 0.5], ["Zn", "2g", 0, 0.5, 0.8579], ["Sn", "1b", 0.5, 0.5, 0]], "relaxed_in": "r²SCAN", "starting_structure": "a calculated one from the Alexandria database"}, "ground_state": {"method": "r²SCAN", "program": "dft", "energy_above_hull_meV_per_atom": 80, "magnetic_order": "none"}, "notes_on_the_results": {"notes": ["The free electrons' plasma energy is 4.39 eV (5.1 across c and 2.4 along c). The plasmon is given for light polarised across c, where the crystal conducts best. With the transitions between bands, the lowest plasmon lies at 10.06 eV, where that polarisation's ε₁ rises through zero and ε₂, with the free electrons' part, is 1.1.", "Up to 8 eV, the mean ε₂ of the transitions between bands has a local peak of 4.8 at 5.4 eV. For light polarised across c, the ε₂ of the transitions between bands is already over 1 at 0.3 eV, the lowest energy that is looked at, so no onset is given. A clear window, in which it stays under 1 just above the plasmon, is looked for only where the plasmon lies under 5 eV.", "At 633 nm, by axis, ε is −10 + 21i across c and −20 + 17i along c. Depending on the polarisation, it reflects 65% across c and 77% along c, a contrast of 11 points by the unrounded values.", "Between 0.5 and 5 eV, a small sphere of it in water absorbs with its most prominent peak at 4.56 eV, where its cross-section for each volume is 108 μm² per μm³ and ε is −2.0 + 3.6i. The sphere's plasmon needs ε₁ near −3.5 and a small ε₂.", "From 0.3 eV, the lowest energy that is looked at, to 0.60 eV, ε₁ is negative for one polarisation and positive for another, and that is the widest of several such stretches. But to count as hyperbolic it has to be larger in size than ε₂ in both, and no such range is 0.05 eV wide. Within that stretch it comes nearest at 0.30 eV, where ε is −214 + 244i across c and 62 + 159i along c."]}, "run_times": {"this_property": ["r²SCAN single point with independent-particle optics (10 atoms, 256 k-points, 128-point k-mesh for the optics, 147 bands, k·p interpolation between the k-points): 2.1 min on 4 vCPUs (AMD EPYC)."]}}